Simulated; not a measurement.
{"formula": "Os2Si3", "space_group": "Pbcn", "property": "point defect", "of": {"defect": "interstitial H"}, "method": {"name": "r²SCAN supercell at one k-point, searched from several starting structures in PBEsol, corrected for its size, and set against HSE06's band edges", "program": "VASP 6.6.1, with our DFT code for the band edges and the permittivity, and pydefect 0.10.1 for the correction", "known_error": "Hydrogen's levels were 0.07 eV from measured ones on average in eight semiconductors; formation energies were 0.5 eV off for Schottky and Frenkel pairs, nearly all in halides, and a like calculation of neutral oxygen vacancies was 0.8 eV off."}, "notes": ["Charges from +1 to −1 were calculated, in a supercell of 80 atoms whose images lie 10.6 Å apart. There, at one mean-value k-point, away from Γ, VASP relaxed 14 defect structures with PBEsol, and then, with r²SCAN, the best at each charge that the defect held. A relaxation stops, often at its first step in the second functional, once it is predicted to gain under 4 meV more in the first or 8 meV in the second, and that gain is counted. One that runs out of steps may have up to 50 meV left. The size correction (after Kumagai and Oba) uses a static permittivity of 43 to 65 by axis.", "This method can miss carriers that trap themselves on low-spin Co in its oxides, so it may miss one on Os here, and a shallow level may in truth be deep.", "H₂ is taken as no richer than at 1000 K and 1 bar, and all else is at 0 K.", "Only its likeliest places were calculated, so a lower one may have been missed. Only the nearest neighbours are listed, so longer bonds may be left out.", "The remaining notes are on the crystal's structure and ground state.", "In an intermetallic compound, boride, carbide or silicide of a transition metal, the gap in r²SCAN can be too wide as well as too narrow."], "caution": "Some of these results are doubtful; see the notes after them.", "values": {"host_band_gap_eV": 1.42, "stable_charges": [1, 0], "transition_levels": [{"charges": "+1/0", "above_valence_band_eV": 1.42, "below_conduction_band_eV": 0.0, "kind": "shallow donor"}], "formation_energy_with_fermi_level_at_valence_band_top_eV": {"+1": 0.46, "0": 1.88}, "formation_energy_with_fermi_level_in_mid_gap_eV": 1.17, "growth_for_these_energies": {"favours_the_defect": "most", "chemical_potentials_from_elements_at_0_K_eV": {"H": -0.71}, "in_equilibrium_with": ["H₂ gas at 1000 K and 1 bar"]}}, "structure": {"cell": {"a": 11.188, "b": 8.963, "c": 5.591}, "sites": [["Os", "4c", 0, 0.0374, 0.25], ["Os", "4c", 0, 0.577, 0.25], ["Os", "8d", 0.2449, 0.1871, 0.2377], ["Si", "8d", 0.0742, 0.2048, 0.9427], ["Si", "8d", 0.1324, 0.3965, 0.397], ["Si", "8d", 0.1804, 0.0636, 0.5895]], "relaxed_in": "r²SCAN", "starting_structure": "a calculated one from the Materials Project"}, "ground_state": {"method": "r²SCAN", "program": "our DFT code", "energy_above_hull_meV_per_atom": 0, "magnetic_order": "none"}, "notes_on_the_results": {"notes": ["Aligned by the mean electrostatic potential, HSE06's valence-band top lies 0.29 eV below r²SCAN's, and its conduction-band bottom 0.16 eV above r²SCAN's, whose gap is 0.97 eV with the supercell's settings. These values leave out spin–orbit coupling, which narrows the ground state's gap by 0.09 eV. Unless it is said below, a deep level stays put while those edges move, so its depth changes by that edge's shift.", "The level (+1/0) is shallow: no deeper state of its electron was found by a search that began in PBEsol, and a hydrogen-like model with a calculated band mass of 0.38 free-electron masses binds it by under 0.01 eV.", "At a charge of +1, it has 2 Os at 1.76 to 1.79 Å and 1 Si at 2.05 Å, and one Si atom has moved 0.7 Å away from it.", "These numbers aren't settled, and are only for information. With the Fermi level at the valence-band top, the formation energy came out at 4.46 eV at a charge of −1.", "The remaining notes are on the crystal's structure and ground state.", "Learned potentials relaxed some other structures of this formula and put them higher, and DFT didn't calculate them, so one may still be lower."]}, "run_times": {"this_property": ["Our DFT code, r²SCAN single point (40 atoms, 16 k-points): 29 s on 4 vCPUs (Intel Xeon).", "Our DFT code, HSE06 single point with band energies (40 atoms, 45 k-points, bands at 2 k-points): 3.7 min on 32 vCPUs (AMD EPYC).", "Our DFT code, r²SCAN single point with band energies (40 atoms, 32 k-points, bands at 4 k-points): 13 s on 16 vCPUs (Intel Xeon).", "Our DFT code, r²SCAN DFPT Γ-point phonons, permittivity and Born charges with their ground state (40 atoms, 54 k-points, 200-point k-mesh for the density and further k-points of its own for the field's response): 5.1 min on 16 vCPUs (AMD EPYC).", "pydefect, finite-size charge corrections, 14 runs: 2 to 3 s each on 4 vCPUs (AMD EPYC), summing to 32 s.", "Its runs, timed or not, include those on the perfect crystal, and any on an element, but not those behind its hull of competing phases."]}}